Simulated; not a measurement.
{"formula": "MoAlB", "space_group": "Cmcm", "property": "Seebeck coefficient against doping and temperature", "of": {"carriers": "holes"}, "method": {"name": "Boltzmann equation at a constant relaxation time, on r²SCAN's bands with spin–orbit coupling", "program": "The DFT code and BoltzTraP2 26.3.1", "known_error": "In our tests on six undoped semimetals at 300 K, it had the wrong sign in four, and missed the measured coefficients by 9 to 177 μV/K. In later tests with the DFT code on ScAs and WSi₂, whose bands overlap by over 1 eV, it had the right signs, and missed their small coefficients by up to 7 μV/K. Our only test on a doped crystal whose bands overlap by over 0.1 eV in r²SCAN was Cu₃SbSe₄, which is really a semiconductor, and there it missed measured coefficients by up to 340 μV/K."}, "notes": ["Each mass is that of one parabolic band with as many holes and the same conductivity or Seebeck coefficient. Those are of the holes alone, and count the undoped crystal's own among them.", "The values without an axis are for grains of all orientations side by side.", "While one sign of carrier conducts, the coefficient depends on how the relaxation time changes with energy, and not on its length. The second set of values has scattering in proportion to the density of states, which in doped crystals missed measurements by more, nearly always falling short, and sometimes had the wrong sign. Among undoped semimetals it had the measured sign in CoSi, NbP, NbAs, TaAs and ScAs, but on r²SCAN's bands not in Fe₂VAl.", "Doping only moves the Fermi level in the static crystal's bands, which is crude at 10²¹ per cm³. Phonon drag and polarons are left out, and whether the crystal can be so doped or so heated isn't calculated."], "caution": "Some of these results are doubtful; see the notes after them.", "structure": {"cell": {"a": 3.203, "b": 13.976, "c": 3.098}, "sites": [["Mo", "4c", 0, 0.0893, 0.25], ["Al", "4c", 0, 0.3014, 0.25], ["B", "4c", 0, 0.4664, 0.25]], "relaxed_in": "r²SCAN", "starting_structure": "a measured one from the Crystallography Open Database"}, "values": {"net_doping_per_cm3": [1e+18, 1e+19, 1e+20, 1e+21], "seebeck_coefficient_microvolt_per_K": {"300 K": [-13, -13, -13, -12], "600 K": [-18, -18, -17, -11], "900 K": [-15, -15, -14, -4]}, "seebeck_coefficient_with_scattering_by_density_of_states_microvolt_per_K": {"300 K": [9, 9, 9, 11], "600 K": [7, 7, 8, 12], "900 K": [5, 5, 6, 12]}, "seebeck_coefficient_by_axis_microvolt_per_K": {"a": {"300 K": [-9, -9, -9, -11], "600 K": [-10, -10, -10, -6], "900 K": [-3, -3, -3, 7]}, "b": {"300 K": [-35, -36, -36, -36], "600 K": [-60, -60, -60, -57], "900 K": [-72, -72, -72, -66]}, "c": {"300 K": [-12, -12, -12, -9], "600 K": [-16, -16, -15, -8], "900 K": [-15, -15, -15, -6]}}, "conductivity_over_relaxation_time_1e18_per_ohm_m_s": {"300 K": [190, 190, 180, 170], "600 K": [190, 190, 180, 170], "900 K": [190, 190, 190, 180]}, "conductivity_over_relaxation_time_by_axis_1e18_per_ohm_m_s": {"a": {"300 K": [330, 330, 330, 300], "600 K": [320, 320, 320, 310], "900 K": [330, 330, 330, 330]}, "b": {"300 K": [60, 60, 58, 45], "600 K": [61, 61, 60, 48], "900 K": [64, 64, 63, 53]}, "c": {"300 K": [170, 170, 170, 160], "600 K": [170, 170, 170, 160], "900 K": [180, 180, 180, 170]}}, "undoped_seebeck_coefficient_microvolt_per_K": {"300 K": -13, "600 K": -18, "900 K": -15}, "undoped_seebeck_coefficient_with_scattering_by_density_of_states_microvolt_per_K": {"300 K": 9, "600 K": 7, "900 K": 5}, "undoped_seebeck_coefficient_by_axis_microvolt_per_K": {"a": {"300 K": -9, "600 K": -10, "900 K": -3}, "b": {"300 K": -35, "600 K": -60, "900 K": -72}, "c": {"300 K": -12, "600 K": -16, "900 K": -15}}, "undoped_conductivity_over_relaxation_time_1e18_per_ohm_m_s": {"300 K": 190, "600 K": 190, "900 K": 190}, "undoped_conductivity_over_relaxation_time_by_axis_1e18_per_ohm_m_s": {"a": {"300 K": 330, "600 K": 320, "900 K": 330}, "b": {"300 K": 60, "600 K": 61, "900 K": 64}, "c": {"300 K": 170, "600 K": 170, "900 K": 180}}, "undoped_carriers_of_each_sign_per_cm3": {"300 K": 1.4e+21, "600 K": 1.5e+21, "900 K": 1.7e+21}, "fermi_level_below_the_valence_band_top_eV": {"300 K": [0.58, 0.58, 0.58, 0.63], "600 K": [0.58, 0.58, 0.59, 0.64], "900 K": [0.59, 0.59, 0.6, 0.65]}, "conductivity_mass_in_electron_masses": {"300 K": [0.5, 0.5, 0.5, 0.51], "600 K": [0.51, 0.51, 0.51, 0.52], "900 K": [0.52, 0.52, 0.52, 0.53]}, "seebeck_mass_in_electron_masses": {"300 K": [1.1, 1.1, 1.1, 1.1], "600 K": [1.1, 1.1, 1.2, 1.3], "900 K": [1.2, 1.2, 1.2, 1.4]}, "overlap_of_these_bands_eV": 0.8}, "ground_state": {"method": "r²SCAN", "program": "dft", "energy_above_hull_meV_per_atom": 0, "magnetic_order": "none"}, "notes_on_the_results": {"notes": ["The undoped crystal's own electrons and holes change the coefficient by 10 μV/K or more up to 10²¹ per cm³ at 300 K, up to 10²¹ at 600 K and up to 10²¹ at 900 K, and the second set's often at heavier doping and lower temperature too. Those values, of which some even have their sign reversed, hang on the overlap, and on giving electrons and holes the same relaxation time. r²SCAN can close a real gap. HSE06 gives these bands no gap.", "The bands have an overlap of 0.80 eV, against an overlap of 0.70 eV without spin–orbit coupling. A narrow gap or an overlap can change much with the method, and these results with it.", "Within 0.3 eV of their top, the valence bands have maxima at a point near k = (0.05, 0.08, 0) (2 valleys). Here k is in the reciprocal axes of the conventional cell. Valleys with a barrier of under 15 meV between them count as one.", "BoltzTraP2 interpolated the bands from 619 k-points that symmetry leaves distinct, and misses further points in and around the overlap by about 7 meV.", "If the real crystal has a gap, even HSE06 may leave it too narrow or closed, since the structure was relaxed without one, which can move the bonds that set it.", "The undoped values hang on the overlap, and the coefficient above all on the assumption that electrons and holes have the same relaxation time. At 300, 600 and 900 K the two sets disagree even in its sign, so the bands alone don't settle it.", "No doping that was calculated gives the coefficient the carriers' own sign, so they have no power factor."]}, "run_times": {"this_property": ["r²SCAN+SOC single point with band energies, 3 runs (6 atoms, 720 k-points): from 11 s (bands at 112 k-points) to 15 s (bands at 255 k-points) on 16 vCPUs (AMD EPYC), summing to 41 s.", "BoltzTraP2, band interpolation and Boltzmann transport (6 atoms, 6 bands, 619 irreducible k-points): 9 s on 4 vCPUs (AMD EPYC).", "BoltzTraP2, band interpolation and search for valleys (6 atoms, 6 bands, 619 irreducible k-points): 6 s on 4 vCPUs (AMD EPYC).", "Together these used 12 vCPU-minutes."]}}